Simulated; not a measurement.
{"formula": "Ca9Fe2N8", "space_group": "C2/m", "property": "Bader charges", "method": {"name": "r²SCAN, with Bader's analysis of the density", "program": "our DFT code", "known_error": "In our tests on over 100 crystals, our DFT code's and VASP's mean charges of an element differed by 0.01 e in the median, and by about 0.3 e at most, in perchlorates, where our DFT code's match a calculation with all the electrons."}, "notes": ["Sites are numbered by element in the order of the structure's list, and are given only where an element's atoms differ by 0.05 e or more.", "A Bader charge is not an oxidation state: in a salt it's usually smaller, and in an alloy it also counts how the atoms share the space.", "Our own script averages the atoms' charges, and gives any maximum of the density on a bond between two like atoms of a non-metal or metalloid to those atoms.", "The remaining notes are on the crystal's structure and ground state.", "r²SCAN can choose the wrong magnetic order, or give one to a crystal that really has none."], "caution": "The crystal's structure or ground state is in some doubt; see the notes after the results.", "structure": {"cell": {"a": 18.513, "b": 4.891, "c": 7.732, "beta": 111.42}, "sites": [["Ca", "2a", 0, 0, 0], ["Ca", "4i", 0.0866, 0, 0.485], ["Ca", "4i", 0.1732, 0, 0.9527], ["Ca", "4i", 0.3057, 0, 0.6795], ["Ca", "4i", 0.4616, 0, 0.2634], ["Fe", "4i", 0.308, 0, 0.3002], ["N", "4i", 0.0374, 0, 0.7467], ["N", "4i", 0.217, 0, 0.3151], ["N", "4i", 0.3177, 0, 0.0889], ["N", "4i", 0.3915, 0, 0.4983]], "relaxed_in": "r²SCAN", "starting_structure": "a calculated one from the Materials Project"}, "values": {"mean_charges_e": {"Ca": 1.4, "Fe": 0.81, "N": -1.71}, "charges_of_unlike_sites_e": {"Ca1": 1.16, "Ca2": 1.42, "Ca3": 1.44, "Ca4": 1.45, "Ca5": 1.4, "N1": -2.05, "N2": -1.62, "N3": -1.55, "N4": -1.62}, "mean_basin_volumes_Å3": {"Ca": 14.5, "Fe": 14.6, "N": 19.3}, "electrons_outside_the_atoms_per_formula_unit": 0.52}, "ground_state": {"method": "r²SCAN", "program": "our DFT code", "energy_above_hull_meV_per_atom": 61, "magnetic_order": "antiferromagnetic"}, "notes_on_the_results": {"notes": ["The density has maxima away from the nuclei, whose 0.52 electrons per formula unit belong to no atom.", "The basins leave out 4% of the cell, where the density is under 0.001 electrons per bohr³ or belongs to no atom.", "The remaining notes are on the crystal's structure and ground state.", "Calculated moments can open a gap as narrow as this crystal's in one that is really a metal, as r²SCAN's do in TaSe₂, though a real gap may also be wider."]}, "run_times": {"this_property": ["Our DFT code, r²SCAN single point with Bader charges (38 atoms, 60 k-points, spin-polarised): 91 s on 16 vCPUs (AMD EPYC)."]}}